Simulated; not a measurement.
{"series": "Rh(cyclo[CCHCHCHCH])(CH2CHCHCH2)*, on the clean faces of conductors", "what_changes": "the face", "about": "These values are gathered from the members' own records, and the series may have further members that aren't given here. A pair of members is compared in the methods that have both. The methods disagree on it if two put it in opposite orders, each by more than any stated margin, and it's otherwise too close to tell if one is within that margin. Signs are counted likewise. A percentage is null where the mean size is within the margin. Agreement between methods doesn't show that they're right.", "quantities": [{"quantity": "the energy of Rh(solid) + 9 CH4(g) → Rh(cyclo[CCHCHCHCH])(CH2CHCHCH2)* + 13 H2(g), in eV", "methods_and_checks": ["Plane-wave PAW DFT. rev-vdW-DF2 made the structures and vibrations, from starts that learned potentials proposed, and r²SCAN+rVV10, optB88-vdW and RPBE are single points on those structures. optB88-vdW is close kin to rev-vdW-DF2, so their agreement shows little, and RPBE has no dispersion, so it binds large fragments too weakly. A star marks what is adsorbed. Each fragment is alone in its cell on a clean face, where a film that grows is crowded and rough. Energies are electronic, with no zero-point energy unless they say so. Against 9 binding energies of H, O and small molecules on Ru, Rh and Ir, derived from measurements, the mean absolute error was 0.33 eV (29% of the mean size) in rev-vdW-DF2, 0.49 (43%) in r²SCAN+rVV10, 0.33 (29%) in optB88-vdW and 0.29 (25%) in RPBE. In rev-vdW-DF2, all of them were too strong. RPBE's error is mostly that of NH₃ and two alkanes, which it binds too weakly or not at all. In rev-vdW-DF2, 7 differences between them of over 0.2 eV (0.61 on average) were 25% off, and 100% had the right sign. So rev-vdW-DF2 missed our pass mark (0.2 eV and 25%, with differences under 50% off and 85% right in sign). Trends between faces are barely tested. No measured case had a halogen, a precursor or a large ligand, or was on Mo or a compound. In all 26 whole reactions that were checked against tabulated enthalpies (of metal halides, carbonyls and RuO₄), all four methods put the way from the gaseous precursor to the film too far uphill, by a mean 1.6 to 1.9 eV a molecule (47% to 57% of the mean size). Their spread doesn't show this error, and how it's shared among the steps is unknown."], "members": [{"member": "Rh(100)", "note": "It has a ring that lies on the slab, and holds its Rh by only one carbon, so it's well on the way to splitting.", "rev-vdW-DF2": 6.79, "r²SCAN+rVV10": 7.46, "optB88-vdW": 6.86, "RPBE": 10.1}, {"member": "Rh(111)", "note": "It has a ring that lies on the slab, and holds its Rh by only one carbon, so it's well on the way to splitting.", "rev-vdW-DF2": 7.72, "r²SCAN+rVV10": 8.44, "optB88-vdW": 7.8, "RPBE": 10.99}, {"member": "Rh(211)", "note": "It has a ring that lies on the slab, and holds its Rh by only one carbon, so it's well on the way to splitting.", "rev-vdW-DF2": 6.63, "r²SCAN+rVV10": 7.35, "optB88-vdW": 6.76, "RPBE": 9.93}], "agreement": {"margin": 0.05, "all methods but RPBE": {"on_each_member's_sign": {"agree": 3, "disagree": 0}, "on_each_pair's_order": {"agree": 3, "disagree": 0}}, "all methods": {"on_each_member's_sign": {"agree": 3, "disagree": 0}, "on_each_pair's_order": {"agree": 3, "disagree": 0}}, "r²SCAN+rVV10 against rev-vdW-DF2": {"on_each_member's_sign": {"agree": 3, "disagree": 0}, "on_each_pair's_order": {"agree": 3, "disagree": 0}, "mean_difference": 0.703, "mean_absolute_difference_as_percent_of_the_mean_size": 10.0, "mean_absolute_difference_in_changes_between_members_as_percent_of_their_mean_size": 4.6}, "optB88-vdW against rev-vdW-DF2": {"on_each_member's_sign": {"agree": 3, "disagree": 0}, "on_each_pair's_order": {"agree": 3, "disagree": 0}, "mean_difference": 0.0933, "mean_absolute_difference_as_percent_of_the_mean_size": 1.3, "mean_absolute_difference_in_changes_between_members_as_percent_of_their_mean_size": 5.5}, "RPBE against rev-vdW-DF2": {"on_each_member's_sign": {"agree": 3, "disagree": 0}, "on_each_pair's_order": {"agree": 3, "disagree": 0}, "mean_difference": 3.29, "mean_absolute_difference_as_percent_of_the_mean_size": 46.7, "mean_absolute_difference_in_changes_between_members_as_percent_of_their_mean_size": 3.7}}}]}